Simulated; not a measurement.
{"formula": "Ta2CN", "space_group": "P4/mmm", "property": "electric field gradients and quadrupole couplings", "method": {"name": "r²SCAN", "program": "dft", "known_error": "In our tests on 74 crystals, 83 quadrupole couplings of various elements lay typically 10% from the measured ones, and within 25% four times in five, though small ones can be far off."}, "notes": ["Spin–orbit coupling is left out, which can move the gradients at and beside Ta. In our tests it moved some heavy elements' by next to nothing, and Bi's in Bi₂Se₃ by over half."], "caution": "Some of these results are doubtful; see the notes after them.", "values": {"sites": null}, "structure": {"cell": {"a": 3.129, "c": 4.434}, "sites": [["Ta", "1a", 0, 0, 0], ["Ta", "1d", 0.5, 0.5, 0.5], ["C", "1b", 0, 0, 0.5], ["N", "1c", 0.5, 0.5, 0]], "relaxed_in": "r²SCAN", "starting_structure": "an ordered model of a disordered alloy, made by putting other elements into a structure from the Materials Project or the Crystallography Open Database and relaxing it with the learned potential PET-OMat"}, "ground_state": {"method": "r²SCAN", "program": "dft", "energy_above_hull_meV_per_atom": 178, "magnetic_order": "none"}, "notes_on_the_results": {"notes": ["The gradients are for atoms at rest. Vzz is the tensor's principal value of largest size, in 10²¹ V/m², and η its asymmetry. C_Q is the size of eQVzz/h, for ¹⁴N, which has spin 1 and Q = +20.44 mb (Stone, IAEA, INDC(NDS)-0833, 2021). A site's number counts its element's sites in the structure's order. None is given as a value, since a gradient at N didn't settle.", "The gradient at N didn't settle, since its Vzz of about +0.07 changes by 0.04 on a coarser mesh of k-points.", "Vzz at other sites: Ta1 −22.1, Ta2 +23.8, C −0.07.", "At another element's site that isn't called unsure, a coarser mesh of k-points may change the gradient by up to a quarter, or by 0.04 × 10²¹ V/m² where it is small.", "The remaining notes are on the crystal's structure and ground state.", "Another structure of this formula, one from the Materials Project in space group I4_1/amd, lies 20 meV per atom below the crystal."]}, "run_times": {"this_property": ["r²SCAN single point with electric field gradients (4 atoms, 22,500 k-points): 7 s on 16 vCPUs (AMD EPYC).", "r²SCAN single point with electric field gradients (4 atoms, 8,788 k-points): 12 s on 4 vCPUs (AMD EPYC).", "Together these used 2.7 vCPU-minutes."]}}